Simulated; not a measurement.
{"formula": "K4Ce3AcSe8", "space_group": "R-3m", "property": "magnetic ground state among collinear orders", "method": {"name": "r²SCAN+rVV10", "program": "dft", "known_error": "On compounds of Ce, Yb and the actinides in our tests, it told rightly whether a magnet has a net moment or is an antiferromagnet in 29 of 41, and gave moments to 30 of 43 that have no magnetic order."}, "notes": ["The moments are spins alone, and a site's is that within a sphere whose radius is about 0.4 of its atom's shortest bond.", "The values with spin–orbit coupling rest on a further run, with no atom moved and the spins started along c. All the others leave it out. A small change in Ce's spin doesn't show that the coupling matters little.", "r²SCAN leaves the 4f electron of trivalent Ce at the Fermi level, which can make an insulator a metal. A partly filled 4f shell has several states in r²SCAN, and a calculation can end in one that is up to 0.1 eV per atom above the lowest.", "The moment on Ce is the spin alone, without the orbital moment, which opposes the spin and is usually larger."], "caution": "Some of these results are doubtful; see the notes after them.", "values": {"magnetic_order": "ferrimagnetic", "kind_of_order_is_decided_in_this_method": false, "net_moment_μB_per_formula_unit": 1.0, "magnetisation_T": 0.023, "site_moments_μB": {"Ce": [1.01, -1.02]}, "with_spin_orbit": {"sizes_of_spin_moments_μB": {"Ce": 1.0}, "net_spin_moment_μB_per_formula_unit": 0.99}, "without_it_on_the_same_k_points": {"sizes_of_spin_moments_μB": {"Ce": 1.02}, "net_spin_moment_μB_per_formula_unit": 1.0}, "list_of_orders": [{"order": "spins opposed in 2/3 of the Ce–Ce pairs at 4.42 Å and 1/3 at 7.96 Å", "energy_meV_per_magnetic_atom": -0.3}, {"order": "the ground state's order (spins opposed in 2/3 of the Ce–Ce pairs at 4.42 Å and 2/3 at 7.96 Å)", "energy_meV_per_magnetic_atom": -0.2}, {"order": "parallel spins", "energy_meV_per_magnetic_atom": 0}, {"order": "spins opposed in none of the Ce–Ce pairs at 4.42 Å and all at 7.96 Å", "energy_meV_per_magnetic_atom": 0.0}]}, "structure": {"cell": {"a": 8.831, "c": 22.626}, "sites": [["K", "3a", 0, 0, 0], ["K", "9e", 0.5, 0, 0], ["Ce", "9d", 0.5, 0, 0.5], ["Ac", "3b", 0, 0, 0.5], ["Se", "6c", 0, 0, 0.2375], ["Se", "18h", 0.1622, 0.8378, 0.0943]], "relaxed_in": "r²SCAN+rVV10", "starting_structure": "a calculated one from the Alexandria database"}, "ground_state": {"method": "r²SCAN+rVV10", "program": "dft", "energy_above_hull_meV_per_atom": 4}, "notes_on_the_results": {"notes": ["By their coarse meshes of k-points, the list's energies can be several meV off.", "The lowest orders that were compared lie within 1 meV per magnetic atom of each other, so in this method the crystal would order only below about 10 K, if at all, unless other pairs of spins couple more strongly.", "The magnetic order is undecided, since the lowest states are too close to rank with confidence. One of them has opposed spins and no net moment, and the values are for another. Spins are opposed in 2/3 of the Ce–Ce pairs at 4.42 Å.", "No state is clearly lower than this one, of those found from five collinear starts. The list's distances and energies, per Ce, are from rougher runs with fewer k-points, on the structure relaxed from parallel spins. With the full k-points, and relaxed only where that promised a gain, this state lies 0.2 meV per Ce below parallel spins. Relaxing this order promised next to no gain, so its structure is the one to which the parallel start relaxed. The list leaves out the state without moments, which lies at +668.", "Beside the open 4f shell of trivalent Ce, the gap in r²SCAN+rVV10 usually opens at the 4f levels, and one of this size was typically a third of HSE06's in our tests."]}}